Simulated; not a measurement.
{"formula": "RaHfF6", "space_group": "R-3m", "property": "relaxed structure and formation energy", "method": {"name": "r²SCAN", "program": "dft", "known_error": "On oxides and halides in our tests, it missed measured formation enthalpies by 0.07 eV per atom and volumes by 1% on average."}, "notes": ["A learned potential took the relaxation's first steps, and DFT finished it. No distortion of lower symmetry was looked for, except any that an order of spins or orbitals brings, so the crystal may be unstable against one.", "The values with spin–orbit coupling rest on a further run, with no atom moved. All the others leave it out.", "The hull is built from a list of measured and predicted phases of these elements, in the same method. Most of those were relaxed by a learned potential and then loosely by DFT, which in a few left the potential's cell as it was.", "In our tests the cohesive energies of 22 transition metals missed by 0.4 eV per atom on average, and a compound carries its elements' errors in proportion.", "The formation energy is relative to bcc Ra, hcp Hf and F₂ molecules.", "Nearly all the compounds of Ra from which the hull is built are copies of like elements' compounds, so a missing competing phase is likelier than usual.", "Radium has no stable isotope, so this crystal is radioactive.", "The gap of a halide in r²SCAN is typically 25 to 35% too narrow, by our tests."], "values": {"formation_energy_eV_per_atom": -4.141, "energy_above_hull_meV_per_atom": 0, "cohesive_energy_eV_per_atom": 5.78, "band_gap_eV": 7.78, "gap_is_direct": true, "least_direct_gap_eV": 7.78, "density_g_per_cm3": 6.63, "volume_Å3_per_atom": 16.25, "magnetic_order": "none", "formation_energy_with_spin_orbit_eV_per_atom": -4.137, "band_gap_with_spin_orbit_eV": 7.78, "least_direct_gap_with_spin_orbit_eV": 7.78, "dimensions_of_bonding": 3, "is_polar": false, "nearest_neighbours_Å": {"Hf–F": 2.0, "Ra–F": 2.85}, "neighbours": {"Ra": "12 F (6 at 2.85 and 6 at 3.03 Å)", "Hf": "6 F at 2.00 Å [HfF₆ octahedron, angles 86 to 94°]", "F": "1 Hf at 2.00 Å and 2 Ra at 2.85 and 3.03 Å"}, "shortest_distances_of_other_pairs_Å": {"Ra–Hf": 3.82}, "lowest_mixture_of_other_formulas": [{"formula": "RaHf2F10", "space_group": "C2/c", "share_of_atoms": 0.812, "formation_energy_eV_per_atom": -4.122, "structure_is_by_analogy": true}, {"formula": "RaF2", "space_group": "Fm-3m", "share_of_atoms": 0.188, "formation_energy_eV_per_atom": -4.072}], "energy_above_that_mixture_meV_per_atom": -28}, "structure": {"cell": {"a": 7.674, "c": 7.644}, "sites": [["Ra", "3a", 0, 0, 0], ["Hf", "3b", 0, 0, 0.5], ["F", "18h", 0.1187, 0.8813, 0.6611]], "relaxed_in": "r²SCAN", "before_relaxation": {"source": "a guess, made by putting other elements into another crystal's structure, with its cell estimated from like compounds, by learned potentials and a fit to DFT's volumes", "space_group": "R-3m", "cell": {"a": 7.728, "c": 7.647}, "sites": [["Ra", "3a", 0, 0, 0], ["Hf", "3b", 0, 0, 0.5], ["F", "18h", 0.1177, 0.8823, 0.6612]]}}, "notes_on_the_results": {"notes": ["Through its 12 F, Ra shares faces with 2 Hf, edges with 6 Ra, and corners with 6 Hf. Through its 6 F, Hf shares faces with 2 Ra, and corners with 6 Ra.", "Another structure of this formula, one built by analogy with a form of BaHfF₆, in space group Cmme, lies 5 meV per atom below the crystal, which counts as a tie, and its volume is about 4% smaller.", "The relaxed crystal is itself among the listed phases, one built by analogy with a form of BaTiF₆.", "No moments survive from a start with parallel spins.", "The band gap is direct, at Γ."]}, "run_times": {"relaxation_and_ground_state": ["The learned potential PET-MAD, first guess at the structure, which DFT may not use (8 atoms): 7 s on 4 vCPUs (AMD EPYC).", "r²SCAN single point, 3 runs (8 atoms): from 3 s (54 k-points) to 9 s (80 k-points, spin-polarised) on 4 vCPUs (AMD EPYC), summing to 19 s.", "r²SCAN relaxation (8 atoms, 80 k-points, 7 steps): 20 s on 4 vCPUs (AMD EPYC).", "r²SCAN single point with band energies, 2 runs (8 atoms, 108 k-points): 7 s (bands at 60 k-points) and 8 s (bands at 3 k-points) on 4 vCPUs (AMD EPYC).", "r²SCAN+SOC single point with band energies (8 atoms, 54 k-points, bands at 10 k-points): 20 s on 4 vCPUs (AMD EPYC).", "Together these used 5.4 vCPU-minutes."]}}